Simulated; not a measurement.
{"formula": "LiNd2IrO6", "space_group": "P2_1/c", "property": "orbital make-up of the electronic states", "method": {"name": "r²SCAN, with Löwdin's projections of the states", "program": "our DFT code", "known_error": "In our tests on 61 crystals, our DFT code and VASP agreed within 0.05 eV on a centre and 1 point on a share nine times in ten, but another choice of orbitals often changes a share by 10 to 60% of itself, and typically moves a centre by 0.1 eV, or by 0.3 for an early metal's d and 0.7 for a metal's p."}, "notes": ["Our DFT code projects the states on free atoms' orbitals, made orthogonal by Löwdin's method, and our own script averages over energy, so counts and shares are approximate.", "A shell's centre is the mean energy of the middle 80% of its filled states, over all its element's atoms, and its marks are the means around their 10% and 90% points. Its count includes its share of the bonds, so a formally empty shell has one too.", "What a shell has below the lowest energy that is counted, as in the 2s bands of N, O and F, is left out, so its count can be short.", "Energies are from the valence-band top, and states are counted down to −12 eV. A shell may have gaps between its marks, so its centre is a mean and needn't be a level. Weight in a distant band can pull a mark far out, and the centre too.", "The shares of the highest filled and the lowest empty state are means over any states that are degenerate with them. Those within 0.3 eV can differ, since a flatter band nearby can outweigh that state.", "The rest of the states lies in shells that aren't named, such as most elements' outer s, or in no orbital, as between the atoms. Most metals' empty p shells aren't projected on, so their neighbours' counts and shares take in part of that weight.", "The d shell of Nd is wide enough to take in part of the neighbours' states, so its weight in the filled states can be too high.", "These states are calculated without spin–orbit coupling, which would split Ir 5d.", "The remaining notes are on the crystal's structure and ground state.", "Nd is calculated as trivalent, with its 4f electrons held in the core, so their moment and levels are left out. Its PAW file is pslibrary's, regenerated with an added f projector that was set by agreement with VASP.", "The ground state's values with spin–orbit coupling are our DFT code's without it, plus the changes that VASP finds in r²SCAN, since our DFT code can't add it with our PAW files that hold 4f electrons in the core.", "The magnetic orders were compared without spin–orbit coupling, which is strong on Ir, and can change which is lowest.", "r²SCAN can choose the wrong magnetic order, or give one to a crystal that really has none."], "caution": "The crystal's structure or ground state is in some doubt; see the notes after the results.", "structure": {"cell": {"a": 5.4, "b": 5.726, "c": 9.342, "beta": 123.53}, "sites": [["Li", "2a", 0, 0, 0], ["Nd", "4e", 0.2296, 0.0693, 0.7457], ["Ir", "2d", 0.5, 0, 0.5], ["O", "4e", 0.1523, 0.1906, 0.4515], ["O", "4e", 0.2747, 0.7162, 0.4527], ["O", "4e", 0.3421, 0.0261, 0.2514]], "relaxed_in": "r²SCAN", "starting_structure": "a measured one from the Crystallography Open Database"}, "values": {"filled_shells": {"Nd 5d": {"electrons_per_atom": 1.2, "centre_eV": -3.94, "lower_mark_eV": -6.2, "upper_mark_eV": -1.7}, "Ir 5d": {"electrons_per_atom": 6.3, "centre_eV": -4.55, "lower_mark_eV": -6.7, "upper_mark_eV": -0.4}, "O 2p": {"electrons_per_atom": 4.9, "centre_eV": -3.45, "lower_mark_eV": -6.1, "upper_mark_eV": -1.6}}, "shares_within_0.3_eV_of_the_valence_band_top_percent": {"Ir 5d": 51, "O 2p": 42, "Nd 5d": 5, "the rest": 2}, "shares_within_0.3_eV_of_the_conduction_band_bottom_percent": {"Ir 5d": 54, "O 2p": 40, "Nd 5d": 4, "the rest": 2}, "shares_of_the_highest_filled_state_percent": {"Ir 5d": 51, "O 2p": 42, "Nd 5d": 5, "the rest": 2}, "shares_of_the_lowest_empty_state_percent": {"Ir 5d": 55, "O 2p": 35, "Nd 5d": 7, "the rest": 3}}, "ground_state": {"method": "r²SCAN", "program": "our DFT code", "energy_above_hull_meV_per_atom": 0, "magnetic_order_without_4f_moments": "antiferromagnetic"}, "notes_on_the_results": {"notes": ["The remaining notes are on the crystal's structure and ground state.", "The ground state's band edges weren't searched for again with spin–orbit coupling, so its gap with that may be too wide.", "Without a U, the gap in r²SCAN of a compound with moments on an open d shell can be several times too narrow.", "By the formula's charges, its Ir has four 5d electrons, and in an octahedron spin–orbit coupling usually leaves such an ion with no moment (J = 0). So the real crystal may well have no moments on Ir, and no order of them. In our tests K₂OsBr₆ and Ba₂YIrO₆ kept their moments even with the coupling, though both are really non-magnetic (Warzanowski et al., doi:10.1103/PhysRevB.108.125120, 2023; and Hammerath et al., arXiv:1707.06027, 2017)."]}, "run_times": {"this_property": ["Our DFT code, r²SCAN single point with density of states (40 atoms, 72 k-points, 385-point k-mesh for the density of states, spin-polarised): 5.1 min on 16 vCPUs (AMD EPYC)."]}}